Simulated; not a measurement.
{"formula": "Rb3Nb2S11", "space_group": "P2_1/c", "property": "band gap", "method": {"name": "HSE06, without phonons or spin–orbit coupling, but for the values that name the coupling", "program": "dft", "known_error": "In our tests on 150 semiconductors to which it gave 1 to 4 eV, HSE06 missed the measured gap by 0.3 eV on average, and was up to about 1 eV too narrow in ionic ones."}, "notes": ["HSE06's band edges were sought on its k-mesh, at points where the ground state's bands lie at or near their edges, and where its own levels pointed to a narrower gap. So a place that symmetry doesn't fix is usually taken from those bands, and is only rough.", "Coordinates of k are in the reciprocal axes of the conventional cell."], "values": {"band_gap_eV": 2.37, "gap_type": "indirect, but nearly direct", "valence_top_at": "Γ", "conduction_bottom_at": "near k = (0.49, 0.18, 0.02)", "least_direct_gap_eV": 2.38, "least_direct_gap_at": "Γ", "band_gap_with_spin_orbit_eV": 2.37}, "structure": {"cell": {"a": 11.738, "b": 7.973, "c": 19.13, "beta": 104.83}, "sites": [["Rb", "4e", 0.0051, 0.1707, 0.3414], ["Rb", "4e", 0.2313, 0.1839, 0.1159], ["Rb", "4e", 0.4548, 0.148, 0.356], ["Nb", "4e", 0.1994, 0.7316, 0.995], ["Nb", "4e", 0.2873, 0.6344, 0.3357], ["S", "4e", 0.0038, 0.1254, 0.5151], ["S", "4e", 0.0796, 0.5126, 0.4529], ["S", "4e", 0.1023, 0.7268, 0.8382], ["S", "4e", 0.2002, 0.6069, 0.7763], ["S", "4e", 0.2247, 0.081, 0.762], ["S", "4e", 0.2583, 0.0536, 0.4712], ["S", "4e", 0.2548, 0.0059, 0.9497], ["S", "4e", 0.2623, 0.7359, 0.6137], ["S", "4e", 0.3752, 0.6359, 0.9603], ["S", "4e", 0.4771, 0.7137, 0.3127], ["S", "4e", 0.4885, 0.5618, 0.4027]], "relaxed_in": "r²SCAN+rVV10", "starting_structure": "a measured one from the Crystallography Open Database"}, "ground_state": {"method": "r²SCAN+rVV10", "program": "dft", "energy_above_hull_meV_per_atom": 0, "band_gap_eV": 1.7, "magnetic_order": "none"}, "notes_on_the_results": {"notes": ["Spin–orbit coupling doesn't change the gap in r²SCAN on this structure, and so is taken not to change HSE06's."]}, "run_times": {"this_property": ["HSE06 single point with band energies (64 atoms, 4 k-points, bands at 7 k-points): 3.2 min on 32 vCPUs (Intel Xeon).", "r²SCAN single point, 2 runs (64 atoms): 6 s (9 k-points) and 27 s (32 k-points) on 16 vCPUs (AMD EPYC).", "r²SCAN single point with band energies, 3 runs (64 atoms, 9 k-points): from 21 s (bands at 23 k-points) to 57 s (bands at 33 k-points) on 16 vCPUs, summing to 2.0 min.", "r²SCAN+SOC single point with band energies (64 atoms, 9 k-points, with a search for the band edges over many further k-points): 2.6 min on 16 vCPUs (Intel Xeon).", "Together these used 3.1 vCPU-hours.", "Of these, the runs added for a study of the band edges with spin–orbit coupling (methods run: r²SCAN, r²SCAN+SOC) used 83 vCPU-minutes.", "A calculation may also rest on runs that weren't added for it."]}}